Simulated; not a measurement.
{"property": "XPS core-level shifts at a defect", "host": "hafnon, HfSiO₄", "formula": "HfSiO4", "space_group": "I4_1/amd", "defect": "B on a site of Si next to La on a site of Hf", "symbol": "B_Si–La_Hf(0)", "charge": 0, "series": ["Core-level shifts of B in hafnon, HfSiO₄"], "method": "Every value is calculated by DFT, and not measured, in the plane-wave PAW program VASP 6.6.1. The cell has 180 sites, on a lattice from r²SCAN in our DFT code, with one mean-value k-point, a cutoff of 410 eV and the PAW files B_GW, Hf_sv_GW, La, O and Si_GW. The start is the lowest state of this charge in an earlier search of many sites, shapes and spins, in r²SCAN and HSE06. Its relaxation is in the meta-GGA r²SCAN, as a closed shell. That state's bonds, charges and core levels are used to choose at most three atoms, within 5.5 Å of the defect. On that structure, r²SCAN, the screened hybrid HSE06 and the GGA PBEsol give each one's binding energy as the difference of two total energies (ΔSCF), without and with a whole core hole. Its electron leaves the cell, the valence electrons relax, and the atoms and the other core electrons are held. The hole has no spin, and there is no spin–orbit coupling. Such an energy holds a constant of the PAW file, so only its shift is given, from a reference in the same supercell. Our own code aligns each cell with the perfect one by its far atoms' core levels, and takes out the potential of a charged defect's images, as Kumagai and Oba's point charges (Phys. Rev. B 89, 195205) in the crystal's calculated static permittivity. Bader charges are from critic2, with the smooth valence density summed in the whole density's basins, so they can differ from all-electron ones. The warm-ups start from neutral atoms' density, which in a charged cell draws a harmless warning from VASP's mixer (BRMIX).", "definitions": "A positive shift is to a higher binding energy. It's that between two peaks of one sample, with one Fermi level, in the limit of few defects. A defect that moves the Fermi level also moves all the peaks together, which isn't counted. A charged defect's own potential is counted, with no screening by free carriers or by a nearby defect of the other sign. The initial-state part is from the Kohn–Sham core level in the ground state, and the screening part is the rest, which is negative where the electrons screen the hole better than at the reference. The final state is the one that an SCF with a closed shell reached, and there are no satellites, widths or intensities. Few atoms lie beside a dilute defect, so a shift doesn't show that its peak could be seen. A small v is a vacancy.", "lab_check": "This method missed its lab check, whose mark was a mean miss of 25%. On 36 shifts of a host's atom with one or two known bonds changed, r²SCAN's mean miss was 0.63 eV, or 56% of the measured shifts' mean size (59% in HSE06 and 52% in PBEsol). Of the 34 that were measured at 0.3 eV or more, it gave 33 the right sign and 1 almost no shift, but it gave the smaller shift of Si–H in silicon the wrong sign. All are lines of O, C, Si, Ge or As, so no metal's line was checked, and none was measured at a lone defect in a bulk crystal. They are of the same bond at a surface, at an interface or in a film, where its strain, screening and charge differ. Our shift was too large in 13 of the 14 where our defect was charged (mostly O–H), and too small in 15 of the 22 where it was neutral. On 6 shifts between two forms of a guest, mostly in heavily doped or implanted samples, r²SCAN's mean miss was 2.55 eV (89%), with every sign right. Most of that miss is from two shifts in SiO₂ between forms of opposite charge, which it made about 2.5 times too large.", "known_error": "In our tests in r²SCAN, a cell about twice as large moved 35 shifts at 16 charged defects by a mean 0.02 eV (1.5% of their mean size) and at most 0.08, and 12 shifts at 6 neutral ones by a mean 0.04 eV (6%) and at most 0.15, at a deep defect in silicon. A cutoff of 600 eV with harder PAW files for the light elements moved 20 shifts by a mean 0.01 eV (0.7%). Like atoms' core levels in the perfect cells differ by up to 0.04 eV, and mostly by under 0.01, so a shift of under 0.1 eV means little. Searching 61 defects again, with three times the random moves, found a lower state at 7 of their 183 stable charges (4%).", "notes": ["La's own line isn't given, as charge that falls into its 4f shell splits that line.", "In our test on one pair of gas molecules, the frozen core of this PAW file for B made the B 1s shift 7% larger than all-electron ΔSCF's in PySCF."], "lines": [{"line": "B 1s", "atom": "B1", "which": "the defect's own B", "neighbours_in_r²SCAN": "4 O at 1.38 to 1.58 Å", "Bader_charge_in_r²SCAN_e": 2.38, "against": "the line of B_Si(-1) in the same crystal", "shift_eV": {"r²SCAN": 1.13, "HSE06": 1.2, "PBEsol": 0.96}, "agreement_between_methods": "The three methods agree on the sign. They span 0.24 eV, or 22% of their mean size.", "parts_in_r²SCAN_eV": {"initial_state": 0.94, "screening": 0.19}, "alignment_and_images_included_in_r²SCAN_eV": 0.35, "reference_sites_in_r²SCAN": [{"neighbours": "4 O at 1.51 Å", "Bader_charge_e": 2.38}]}, {"line": "O 1s", "atom": "O6", "which": "the O whose bonds the defect changes most, or one of several such, which is on or near a site of its own, 1.6 Å from the nearest part of the defect", "neighbours_in_r²SCAN": "1 O at 1.54 Å, 1 B at 1.58 Å, 1 Hf at 2.21 Å and 1 La at 2.63 Å", "Bader_charge_in_r²SCAN_e": -0.79, "against": "the line of O in the perfect crystal", "no_value": {"r²SCAN": "With the core hole, the far atoms feel about half of the usual charge or less, by a rough test of ours. So unless a filled defect level is only polarised, the valence band may have given the defect much of an electron, leaving a hole spread over the cell, whose energy this cell can't give."}}, {"line": "O 1s", "atom": "O7", "which": "of the O at and around the defect, the one with the largest negative initial-state shift, which is on or near a site of its own, 2.3 Å from the nearest part of the defect", "neighbours_in_r²SCAN": "1 Si at 1.61 Å, 1 Hf at 2.16 Å and 1 La at 2.30 Å", "Bader_charge_in_r²SCAN_e": -1.49, "against": "the line of O in the perfect crystal", "shift_eV": {"r²SCAN": -0.42, "HSE06": -0.42, "PBEsol": -0.4}, "agreement_between_methods": "The three methods agree on the sign. They span 0.02 eV, or 5% of their mean size.", "parts_in_r²SCAN_eV": {"initial_state": -0.47, "screening": 0.05}, "alignment_and_images_included_in_r²SCAN_eV": 0.02, "reference_sites_in_r²SCAN": [{"neighbours": "1 Si at 1.62 Å and 2 Hf at 2.12 to 2.26 Å", "Bader_charge_e": -1.48}]}], "structure_in_r²SCAN": {"shape": "One B lies 0.39 Å from a 4-fold site of Si, with 4 O at 1.38 to 1.58 Å. One La lies on an 8-fold site of Hf, with 8 O at 2.30 to 2.63 Å. Those two atoms are 3.76 Å apart. Of the host's other atoms, these have drawn together: O–O from 2.43 to 1.54 Å.", "largest_force_eV_per_Å": 0.03, "triplet_above_the_closed_shell_at_this_structure_and_k_point_eV": 2.14, "nearest_and_most_shifted_atoms": {"columns": "atom, x, y and z (Å from the defect's middle), Bader charge (e), and initial-state shift (eV; B 1s, Hf 4f, O 1s and Si 2p) from its own site in the perfect crystal, or for one of the defect's own atoms from its reference", "rows": ["B1 1.643 0.004 0.918 +2.38 +0.94", "La2 -1.643 -0.004 -0.918 +2.22 –", "O3 1.548 -1.143 1.673 -1.47 -0.06", "O4 1.548 1.150 1.677 -1.47 -0.03", "O5 2.481 0.006 -0.326 -0.82 +2.86", "O6 0.956 0.001 -0.500 -0.79 +2.86", "O7 -1.738 2.255 -1.326 -1.49 -0.47", "O8 -1.732 -2.264 -1.329 -1.49 -0.46", "O9 -3.937 -0.011 -0.571 -1.48 -0.44", "O10 -1.693 1.282 1.142 -1.50 -0.28", "O11 -1.696 -1.291 1.141 -1.50 -0.28", "O12 -0.425 -0.001 -3.028 -1.49 +0.02", "O13 -2.991 0.000 -2.997 -1.49 -0.32", "Hf14 1.545 0.007 3.573 +2.73 -0.24", "O15 3.635 -0.011 3.127 -1.49 -0.02", "Si16 -1.726 -0.004 2.120 +3.19 -0.23", "Hf17 4.967 -0.011 -0.947 +2.71 +0.44", "O18 3.666 -0.007 -2.792 -1.48 +0.43"]}, "references": {"B_Si(-1)": "One B lies on a 4-fold site of Si, with 4 O at 1.51 Å."}, "primitive_cell_Å": ["3.2906 3.2906 2.9854", "-3.2906 -3.2906 2.9854", "3.2906 -3.2906 -2.9854"], "supercell_matrix": [[3, 1, 1], [-1, 0, 2], [-2, -3, -2]], "nearest_image_Å": 13.7}, "run_times": ["r²SCAN relaxation in VASP, with core levels and a triplet's single point, 2 runs (180 atoms): 1,153 to 2,888 s each on 16 vCPUs (Intel Xeon).", "r²SCAN relaxation of the perfect cell in VASP, with core levels (180 atoms): 632 s on 16 vCPUs (AMD EPYC).", "r²SCAN single point in VASP, and its Bader charges in critic2, 3 runs (180 atoms): 389 to 880 s each on 16 vCPUs (AMD EPYC, Intel Xeon).", "r²SCAN single points without a core hole and with each, in VASP, from a semilocal warm-up, 3 runs (180 atoms): 571 to 1,769 s each on 16 vCPUs (AMD EPYC, Intel Xeon).", "HSE06 single point without a core hole, in VASP, from a semilocal warm-up, 3 runs (180 atoms): 2,600 to 2,858 s each on 16 vCPUs (AMD EPYC).", "HSE06 single point with a core hole, in VASP, from a semilocal warm-up, 4 runs (180 atoms): 2,041 to 2,920 s each on 16 vCPUs (AMD EPYC, Intel Xeon).", "PBEsol single points without a core hole and with each, in VASP, from a semilocal warm-up, 3 runs (180 atoms): 551 to 2,287 s each on 16 vCPUs (AMD EPYC).", "PBEsol single point without a core hole, in VASP, from a semilocal warm-up (180 atoms): 259 s on 16 vCPUs (AMD EPYC)."]}